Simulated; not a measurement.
{"conductor": "Al3Lu (L12)", "grain_boundary": "asymmetric 48.9° boundary (1 -4 0)/(-10 -2 7) (Σ51)", "series": ["Asymmetric high-angle grain boundaries in Al3Lu (L12)", "The asymmetric 48.9° boundary (1 -4 0)/(-10 -2 7) (Σ51) in cubic conductors"], "method_of_the_energies": "Plane-wave PAW DFT in our DFT code, at 0 K, without vibrations or spin–orbit coupling. The periodic cell has 376 atoms, and two boundaries about 16 Å apart, which an inversion makes alike. r²SCAN relaxed its atoms (to 0.015 eV/Å, on a coarser mesh, and without the program's test for saddles) and its third vector. The energies are single points on a mesh of 12 k-points in the whole zone, in a single layer along the normal, with a Gaussian smearing of 0.15 eV extrapolated to none, and with the search for lower electronic states on. Those in PBEsol and RPBE are on r²SCAN's structures, scaled evenly to each method's own bulk volume. The plane waves fade out smoothly around 450 eV in r²SCAN, 450 eV in PBEsol and 450 eV in RPBE. The boundary's energy is the excess over the perfect crystal, on the same k-points in the plane, so that much of their error cancels.", "method_of_the_resistance": "Landauer transmission at zero bias between two semi-infinite perfect crystals, from plane-wave PAW DFT in our DFT code, in r²SCAN, PBEsol and LAK (the meta-GGA of Lebeda, Aschebrock and Kümmel), all on one structure. The junction's potential comes from a slab of 550 atoms, with about 15 Å or more of each crystal, k-points that span 38 Å or more, a Gaussian smearing of 0.1 eV and no search for lower electronic states. Each crystal's potential comes from a bulk run of its own. The plane waves fade out smoothly around 300 eV in r²SCAN, 300 eV in PBEsol and 570 eV in LAK. The conductance per area, G, is averaged over the electrons' energies at 300 K, with the atoms at rest, and is summed over 26 inequivalent k-points in r²SCAN, on a fixed mesh of 8×6. With G₁ and G₂ the perfect crystals' ballistic conductances, the specific resistance is 1/G − (1/G₁ + 1/G₂)/2, a formula that takes the arriving electrons' directions to be randomised. 1 fΩ m² is 10⁻¹⁵ Ω m². The junction is one boundary of the periodic cell, cut midway to the next on each side, and not relaxed again. The program's second, refined self-consistent run was left out.", "structure_found_by": "Learned potentials only proposed the structures. 4 independent searches, and one more from their best, made 12,011 trials on the learned NEP89 and PET-MAD-XS, many with annealing, that varied the grains' slide and the boundary's number of atoms, and exchanged unlike atoms, at the crystal's own composition. The learned PET-MAD ranked the best, and another learned potential annealed the lowest again. r²SCAN relaxed 25 candidates, and this is the lowest that ended soundly, as the relaxation's mesh ranked them. No larger repeat was tried, and the search kept the boundary to a layer about 10 Å thick.", "tests": "These tests began from our usual meshes, which have a single layer of k-points along the normal. We tested one randomly drawn high-angle boundary in each of nine conductors, in r²SCAN. Grains about 1.7 times as thick changed the energy by at most 3%. Outside MoSi2, they changed the resistance by 4% in Cu and by under 2% in the rest. In six, 18 Å of each crystal in place of 11, and a finer sum over k-points, each changed the resistance by under 1%. MoSi2's changed by 7% with a longer slab and by 2% with a finer sum. Searches twice as long, from other seeds, changed the energy by at most 1.9% for eight boundaries in elemental metals and eight in compounds, but two of their resistances by 5 and 9%. For one boundary each in CoAl, RhAl, IrAl, NiSi and NiSi2, 22 Å of each crystal in place of 15 changed the resistance by at most 0.4%, though a crystal's potential had strayed by up to 0.5 eV. On 15 ordered grain boundaries in 11 conductors, 25 Å of each crystal in the slab changed the resistance by at most 0.5%. As a second code, SIESTA with TBtrans repeated 21 of our smaller general boundaries and faults in PBEsol, on the same structures and by the same formula. Of those, 9 had guests, and all were drawn at random. Our DFT code's whole resistance differed from SIESTA's by a median 0.9%, and by at most 19%.", "lab_check": "We found no usable measurement of the resistance of a boundary or fault in such a compound. On elemental metals' clean boundaries this method missed its lab check, as in earlier studies, since real polycrystals resisted up to several times as much. These energies haven't been compared with measurements.", "geometry": {"chosen": "At random, from the boundaries with unlike planes on the two sides that fit a small periodic cell, are turned by over 15° and lie over 10° from a symmetric one, leaving out those near Σ3 to Σ11. It stands for a general boundary, but isn't a draw from a real film's.", "lower grain": {"plane": "(1 -4 0)", "along_x": "[0 0 -1]"}, "upper grain": {"plane": "(-10 -2 7)", "along_x": "[-1 -2 -2]"}, "disorientation_deg": 48.9, "that_smallest_equivalent_rotation's_axis_from_the_boundary's_normal_deg": 46, "sigma": 51, "largest_strain_of_either_grain_in_the_plane_percent": 0.0, "r²SCAN_lattice_constants_A": [4.16, 4.16, 4.16]}, "doubts": ["Some of these results are doubtful; see the notes after them."], "energy_J_m2": {"r²SCAN": 1.04, "PBEsol": 1.05, "RPBE": 0.82}, "resistance": {"r²SCAN": {"specific_resistance_fOhm_m2": 1.95, "conductance_per_fOhm_m2": 0.27, "perfect_crystal's_ballistic_conductance_per_fOhm_m2": {"lower grain": 0.576, "upper grain": 0.566}, "percent_of_channels_reflected": {"lower grain": 53.1, "upper grain": 52.3}, "percent_that_must_reflect_for_want_of_a_channel_at_the_same_wavevector_of_this_cell": {"lower grain": 6.0, "upper grain": 4.0}, "change_in_the_resistance_on_every_other_k_point_percent": 0.7}, "PBEsol": {"specific_resistance_fOhm_m2": 1.88, "conductance_per_fOhm_m2": 0.2832, "perfect_crystal's_ballistic_conductance_per_fOhm_m2": {"lower grain": 0.611, "upper grain": 0.597}, "percent_of_channels_reflected": {"lower grain": 53.7, "upper grain": 52.6}, "percent_that_must_reflect_for_want_of_a_channel_at_the_same_wavevector_of_this_cell": {"lower grain": 6.0, "upper grain": 4.0}, "change_in_the_resistance_on_every_other_k_point_percent": -1.8}, "LAK": {"specific_resistance_fOhm_m2": 1.97, "conductance_per_fOhm_m2": 0.2679, "perfect_crystal's_ballistic_conductance_per_fOhm_m2": {"lower grain": 0.573, "upper grain": 0.563}, "percent_of_channels_reflected": {"lower grain": 53.3, "upper grain": 52.4}, "percent_that_must_reflect_for_want_of_a_channel_at_the_same_wavevector_of_this_cell": {"lower grain": 6.0, "upper grain": 5.0}, "change_in_the_resistance_on_every_other_k_point_percent": 0.2}}, "its_range_across_methods_as_percent_of_their_mean": 5.0, "resistivity_that_one_such_boundary_across_a_line_every_10_nm_would_add_uOhm_cm": {"r²SCAN": 19.5, "PBEsol": 18.8, "LAK": 19.7}, "resistance_over_that_of_a_wall_that_scatters_every_electron_at_random": {"r²SCAN": 1.1, "PBEsol": 1.1, "LAK": 1.1}, "copper_by_the_same_methods": {"of": "the same boundary", "specific_resistance_fOhm_m2": {"r²SCAN": 0.196, "PBEsol": 0.195, "LAK": 0.204}, "this_one's_over_that": {"r²SCAN": 9.9, "PBEsol": 9.6, "LAK": 9.7}}, "another_form_of_this_boundary": {"about": "In r²SCAN, the highest form on which one of the searches ended, as the relaxation's mesh ranked them.", "energy_J_m2": 1.05, "specific_resistance_fOhm_m2": 1.85}, "the_boundary": {"about": "In r²SCAN, against the perfect crystal with as many atoms. An atom is disturbed if its dozen or so nearest neighbours lie, as a root mean square, over 0.29 Å from their places on either side, where one of the wrong element counts as missing.", "repeat's_area_A2": 214.1, "excess_volume_A3_per_A2": 0.48, "disturbed_atoms_per_nm2": 34.1, "thickness_of_their_layer_A": 8.0, "change_in_pairs_within_3.55_A_per_nm2": {"Al–Al": -12.6, "Al–Lu": -6.5, "Lu–Lu": 0.9}, "shortest_distances_A": {"Al–Al": {"here": 2.54, "in_the_bulk": 2.94}, "Al–Lu": {"here": 2.78, "in_the_bulk": 2.94}, "Lu–Lu": {"here": 3.26, "in_the_bulk": 4.16}}, "roomiest_hole's_distance_to_its_atoms_A": {"here": 2.4, "in_the_bulk": 2.08}}, "structure": {"repeat_in_the_plane_A": [[12.4798, 0.0, 0.0], [0.0, 17.1518, 0.0]], "lower_crystal": {"fills_the_heights_below_A": -0.252, "vectors_A": [[-4.1599, 0.0, 0.0], [0.0, -17.1518, 0.0], [0.0, 4.0357, 1.0089]], "atoms_A": [["Lu", 2.08, 6.558, -0.504], ["Al", 0.0, 7.063, -2.522], ["Al", 2.08, 9.08, -2.018], ["Al", 0.0, 8.576, 0.0]]}, "atoms_between_A": [["Al", 8.327, 8.584, -0.031], ["Al", 10.406, -0.012, -0.012], ["Al", 0.0, 8.576, 0.0], ["Al", 6.24, 0.0, 0.0], ["Al", 2.074, 0.012, 0.012], ["Al", 4.153, 8.568, 0.031], ["Al", 8.331, 1.992, 0.475], ["Al", 0.002, 2.028, 0.491], ["Al", 4.153, 2.018, 0.502], ["Lu", 6.238, 10.593, 0.512], ["Lu", 2.062, 10.59, 0.526], ["Lu", 10.402, 10.587, 0.529], ["Al", 10.42, 4.021, 0.954], ["Al", 6.249, 4.016, 0.969], ["Al", 8.318, 12.595, 1.017], ["Al", 2.071, 4.054, 1.02], ["Al", -0.004, 12.605, 1.039], ["Al", 4.145, 12.61, 1.064], ["Al", 8.329, 6.051, 1.449], ["Al", 4.155, 6.032, 1.489], ["Al", 0.024, 6.059, 1.503], ["Lu", 10.399, 14.608, 1.522], ["Lu", 6.229, 14.636, 1.532], ["Lu", 2.065, 14.641, 1.561], ["Al", 0.005, 16.666, 2.007], ["Al", 6.271, 8.093, 2.025], ["Al", 10.397, 8.091, 2.025], ["Al", 4.134, 16.665, 2.036], ["Al", 8.32, 16.642, 2.055], ["Al", 2.071, 8.084, 2.062], ["Lu", 10.401, 1.526, 2.5], ["Lu", 6.231, 1.516, 2.502], ["Lu", 2.072, 1.551, 2.545], ["Al", 4.146, 10.082, 2.556], ["Al", 8.294, 10.101, 2.581], ["Al", 0.028, 10.067, 2.615], ["Al", 8.33, 3.52, 2.938], ["Al", 0.002, 3.552, 3.053], ["Al", 4.169, 3.519, 3.055], ["Al", 6.227, 12.089, 3.072], ["Al", 10.416, 12.09, 3.092], ["Al", 2.034, 12.089, 3.102], ["Lu", 10.38, 5.55, 3.418], ["Lu", 6.299, 5.51, 3.42], ["Al", 8.315, 13.984, 3.494], ["Al", 4.144, 14.162, 3.553], ["Al", 12.458, 14.133, 3.581], ["Lu", 2.094, 5.58, 3.588], ["Al", 4.218, 7.553, 3.824], ["Al", 10.493, 16.147, 3.994], ["Al", 8.335, 7.552, 4.025], ["Al", 6.093, 16.19, 4.063], ["Al", -0.013, 7.572, 4.065], ["Al", 2.027, 16.23, 4.104], ["Al", 12.434, 1.074, 4.577], ["Al", 8.279, 1.107, 4.589], ["Lu", 10.405, 9.579, 4.623], ["Al", 4.159, 1.07, 4.65], ["Lu", 6.138, 9.541, 4.703], ["Lu", 2.157, 9.51, 4.763], ["Al", 4.144, 11.714, 4.907], ["Al", 10.274, 3.02, 5.038], ["Al", 8.306, 11.558, 5.066], ["Al", 6.332, 2.944, 5.113], ["Al", -0.008, 11.605, 5.163], ["Al", 2.068, 3.153, 5.171], ["Al", 8.287, 15.744, 5.462], ["Al", 4.344, 4.954, 5.48], ["Al", 8.4, 4.946, 5.509], ["Al", 12.366, 5.04, 5.553], ["Lu", 2.006, 13.693, 5.587], ["Lu", 6.309, 13.657, 5.639], ["Lu", 10.322, 13.674, 5.65], ["Al", 4.075, 15.687, 5.92], ["Al", 6.459, 6.863, 5.97], ["Al", 0.014, 15.718, 6.014], ["Al", 10.473, 6.909, 6.021], ["Al", 1.494, 6.954, 6.405], ["Al", 4.002, 7.64, 6.52], ["Al", 8.289, 8.906, 6.531], ["Lu", 10.265, 0.295, 6.58], ["Lu", 1.934, 0.737, 6.743], ["Al", -0.014, 9.123, 6.806], ["Al", 12.148, 2.842, 6.919], ["Lu", 6.302, 0.178, 6.97], ["Al", 4.318, 2.568, 6.976], ["Al", 4.275, 10.184, 7.16], ["Al", 10.329, 11.151, 7.279], ["Al", 1.912, 11.31, 7.307], ["Al", 6.724, 11.075, 7.309], ["Al", 6.308, 4.498, 7.368], ["Al", 4.122, 12.946, 7.375], ["Al", 12.382, 13.156, 7.701], ["Al", 8.457, 15.01, 7.884], ["Al", 8.457, 6.323, 7.888], ["Lu", 9.055, 3.024, 7.892], ["Lu", 3.22, 5.12, 8.187], ["Al", 10.261, 8.446, 8.192], ["Al", 3.744, 16.264, 8.443], ["Lu", 6.162, 8.292, 8.547], ["Lu", 12.011, 5.852, 8.56], ["Al", 5.838, 14.552, 8.623], ["Al", 11.822, 1.05, 8.749], ["Lu", 2.308, 8.713, 8.932], ["Lu", 0.884, 15.755, 8.997], ["Al", 6.414, 2.283, 9.002], ["Al", 1.224, 3.212, 9.038], ["Al", 8.211, 12.465, 9.042], ["Al", 0.021, 10.797, 9.054], ["Al", 8.492, 0.348, 9.228], ["Al", 3.037, 13.842, 9.568], ["Al", 10.594, 15.205, 9.697], ["Lu", 3.662, 1.782, 9.754], ["Lu", 5.169, 11.791, 9.859], ["Al", 9.915, 10.494, 9.872], ["Al", 9.418, 5.109, 9.904], ["Al", 11.25, 3.294, 10.118], ["Al", 4.319, 6.836, 10.14], ["Al", 5.794, 16.932, 10.144], ["Al", 12.096, 8.324, 10.283], ["Lu", 6.515, 4.901, 10.292], ["Al", 0.177, 13.283, 10.38], ["Al", 7.319, 9.999, 10.616], ["Al", 1.626, 6.344, 10.687], ["Lu", 7.88, 14.911, 10.743], ["Al", 1.021, 1.083, 10.759], ["Al", 2.316, 11.253, 10.791], ["Al", 8.524, 2.74, 10.883], ["Lu", 9.234, 7.806, 10.955], ["Al", 3.018, 16.349, 11.089], ["Al", 9.987, 12.885, 11.234], ["Al", 3.753, 4.322, 11.259], ["Al", 4.392, 9.315, 11.293], ["Lu", 10.627, 0.693, 11.372], ["Al", 5.128, 14.335, 11.509], ["Al", 11.406, 5.835, 11.562], ["Al", 5.778, 2.324, 11.728], ["Al", 6.447, 7.396, 11.848], ["Lu", 12.048, 10.827, 11.859], ["Al", 0.22, 15.791, 11.887], ["Lu", 0.967, 3.764, 12.032], ["Al", 7.194, 12.367, 12.032], ["Al", 1.673, 8.809, 12.172], ["Al", 7.866, 0.264, 12.213], ["Lu", 2.342, 13.818, 12.389], ["Al", 8.522, 5.327, 12.447], ["Al", 3.061, 1.773, 12.612], ["Al", 9.273, 10.311, 12.629], ["Al", 9.944, 15.368, 12.75], ["Al", 4.421, 11.824, 12.85], ["Lu", 3.69, 6.815, 12.875], ["Al", 10.64, 3.283, 12.876], ["Lu", 5.12, 16.889, 13.06], ["Al", 11.329, 8.298, 13.068], ["Al", 5.797, 4.806, 13.228], ["Al", 12.038, 13.351, 13.276], ["Al", 0.233, 1.254, 13.425], ["Lu", 6.489, 9.852, 13.439], ["Al", 0.933, 6.297, 13.58], ["Al", 7.186, 14.876, 13.583], ["Al", 1.668, 11.336, 13.754], ["Lu", 7.875, 2.768, 13.764], ["Al", 8.569, 7.82, 13.908], ["Al", 2.338, 16.372, 13.909], ["Al", 3.013, 4.276, 14.104], ["Lu", 9.264, 12.855, 14.104], ["Al", 3.716, 9.344, 14.254], ["Al", 9.956, 0.75, 14.254], ["Al", 4.424, 14.359, 14.404], ["Lu", 10.647, 5.794, 14.427], ["Al", 5.113, 2.26, 14.614], ["Al", 11.342, 10.837, 14.64], ["Lu", 12.041, 15.881, 14.764], ["Al", 5.812, 7.318, 14.774], ["Al", 6.488, 12.364, 14.909], ["Al", 0.245, 3.772, 14.921], ["Lu", 0.944, 8.823, 15.088], ["Al", 7.181, 0.249, 15.105], ["Al", 1.652, 13.862, 15.269], ["Al", 7.881, 5.292, 15.295], ["Lu", 2.332, 1.752, 15.445], ["Al", 8.577, 10.331, 15.449], ["Al", 9.268, 15.389, 15.603], ["Al", 3.013, 6.803, 15.641], ["Lu", 3.724, 11.847, 15.768], ["Al", 9.955, 3.278, 15.781], ["Al", 4.42, 16.89, 15.938], ["Al", 10.643, 8.315, 15.945], ["Lu", 5.106, 4.794, 16.119], ["Al", 11.36, 13.361, 16.121], ["Al", 5.8, 9.831, 16.285], ["Al", 12.04, 1.255, 16.285]], "upper_crystal": {"fills_the_heights_above_A": 16.369, "vectors_A": [[12.4798, 0.0, 0.0], [0.0, 17.1518, 0.0], [1.3866, -7.0625, 0.3363]], "atoms_A": [["Lu", 7.88, 7.813, 16.789], ["Al", 5.106, 7.308, 17.63], ["Al", 5.8, 7.308, 14.771], ["Al", 5.8, 9.831, 16.285]]}}, "notes_on_the_results": {"doubts": ["In r²SCAN another form, within 0.02 J/m² of this one, resists 6% less."]}, "run_times": ["r²SCAN relaxation of the bulk, in our DFT code (4 atoms): 10 s on one H100.", "search for the boundary's low forms, on the learned potentials NEP89, PET-MAD-XS and PET-MAD, 5 runs: 8,705 to 8,863 s each on 32 vCPUs (AMD EPYC, Intel Xeon).", "anneals by molecular dynamics, and relaxations with a learned potential, and not DFT, 3 runs (360 to 384 atoms): 556 to 672 s each on one shared H100.", "r²SCAN relaxation of a form of the boundary, in our DFT code, 25 runs (360 to 384 atoms): 104 to 554 s each on 32 vCPUs (AMD EPYC, AMD EPYC 9755, Intel Xeon).", "r²SCAN single points of the grains' perfect crystals, in our DFT code, 2 runs (4 atoms): 11 to 118 s each on 16 vCPUs (AMD EPYC 9755, Intel Xeon 6975P-C).", "r²SCAN single point of the bicrystal, in our DFT code, 2 runs (376 to 384 atoms): 94 to 101 s each on one H100.", "PBEsol relaxation of the bulk, in our DFT code (4 atoms): 11 s on 16 vCPUs (Intel Xeon).", "PBEsol single point of the bicrystal, in our DFT code (376 atoms): 41 s on one H100.", "PBEsol single points of the grains' perfect crystals, in our DFT code (4 atoms): 74 s on 16 vCPUs (AMD EPYC 9755).", "RPBE relaxation of the bulk, in our DFT code (4 atoms): 8 s on 16 vCPUs (AMD EPYC).", "RPBE single point of the bicrystal, in our DFT code (376 atoms): 31 s on one H100.", "RPBE single points of the grains' perfect crystals, in our DFT code (4 atoms): 48 s on 16 vCPUs (Intel Xeon 6975P-C).", "r²SCAN transmission in our DFT code, 2 runs (550 to 554 atoms): 299 to 434 s each on one H100.", "PBEsol transmission in our DFT code (550 atoms): 303 s on one H100.", "LAK transmission in our DFT code (550 atoms): 2,085 s on one H100."]}